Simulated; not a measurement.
{"material": "amorphous SiO₂/largely crystalline HfO₂ with an oxide layer of 75% P and 25% Po", "family": "dipole layers between amorphous silica and largely crystalline hafnia", "design": {"dopant": "P", "codopant": "Po", "share": 25}, "added_cations_1e14_per_cm2": {"P": 5.44, "Po": 1.81}, "method": "Learned potentials made this structure. NEP89 quenched the two films, and PET-MAD relaxed them, and then, with every mass set to 25 u, melted the middle of the stack at 5000 K, held it at 3200 K for 4.5 ps, cooled it to 1400 K in 9 ps and then to 100 K, and relaxed it. r²SCAN at 500 eV (PAW, Γ point, dipole correction) then relaxed it for up to 12 steps, towards 0.12 eV/Å. Atoms tagged 0 stayed where the potentials put them, and those tagged 2 moved as one body. The undoped stacks' and crystalline oxides' values were calculated beforehand in the DFT code, with the same PAW files. A threshold shift is the vacuum step of a blank, which is the same stack with a layer of HfO₂, less this stack's. In trials with P alone, no chain of bonds joined the silica to the hafnia in 3 of 16 cells. The shift of such a cell is that of two separate faces with the oxide between them, and not of a bonded gate stack.", "check_against_measurements": "This method missed its check: for six elements, differences between mean shifts were 0.32 V off, where 0.25 was allowed and predicting no change gives 0.44. That supports a large change's direction, and not its size. The other quantities are unchecked. No measured shift was compared for P. No measured shift was compared for Po.", "limits": "There is no silicon channel, gate metal or fixed charge, and the layer was put at the interface by hand. The potentials have no explicit long-range electrostatics. PET-MAD's energies favour large dipoles more than r²SCAN's do, so it probably exaggerates differences between layers. The slab's free faces can set its gap. The melt's height is fixed by an assumed volume for each oxide, which the added thickness mostly repeats.", "note": "This is one small glass. Its step scatters from glass to glass by 0.6 to 1.2 V, depending on the layer, so only the mean of many is a prediction. A state's shares are as the DFT code divides it among the atoms, and another division would give other shares.", "zero_of_the_shifts": "The blank only adds HfO₂ to HfO₂, which should shift nothing, yet its vacuum step lies 0.26 ± 0.05 V from that of the stack with no layer, for an unknown cause. So the zero of these shifts is unsure by about that much, and those from the blank were mostly more negative than the measured ones.", "threshold_shift_of_all_cells_V": {"mean": -1.216, "standard_error": 0.086, "cells": 121, "mean_from_the_stack_with_no_layer": -0.967}, "r2SCAN": {"vacuum_step_hafnia_less_silica_eV": 0.21, "slab_gap_eV": 1.973, "highest_filled_state_shares": {"O": 0.96, "Si": 0.0, "Hf": 0.04, "P": 0.0, "Po": 0.0}, "lowest_empty_state_shares": {"O": 0.45, "Si": 0.01, "Hf": 0.01, "P": 0.03, "Po": 0.5}, "threshold_shift_V": -1.592, "largest_force_left_eV_per_angstrom": 0.112, "dopants": {"P": {"effective_coordination_number": 3.92, "oxygen_bond_angstrom": 1.539, "share_of_its_oxygens_on_Si": 0.09, "share_of_its_oxygens_on_Hf": 0.65}, "Po": {"effective_coordination_number": 3.71, "oxygen_bond_angstrom": 2.079, "share_of_its_oxygens_on_Si": 0.11, "share_of_its_oxygens_on_Hf": 0.44}}, "Si_O_Si_bridges": 46, "oxygens_on_one_Si": 4, "O_O_bonds": 0}, "structure_from_the_learned_potentials": {"cell_angstrom": [10.5, 10.5, 30.0], "elements": "O O O O O O O O Si O Si O O O Si O Si O O Si O Si O O Si Si Si O O O Si O O O Si O Si O O O Si O O O O O O O O Si Si Si Si O Si O O O O Si O O Si O Si O Si O O O Si Si Hf O O Hf Hf O O O O Hf O O O O O Hf O Hf O O O O Hf O O Hf O Hf O Hf O O O O O O Hf O O O O Hf Hf Hf O Hf O O Hf O O O Hf O Hf O O O Hf Hf O O Hf O Hf O O O Hf O Hf O O O P O O O Po Po O O P O O P O O O O O O P P P O O O O", "tags": "001010101101101100101000000111100101010101101000101000101111001110101011212122221212212111121121211212122211222212112122112122122122112111121211111111111111111111111111111", "positions_angstrom": [[5.346, 7.885, 5.414], [6.791, 5.822, 5.815], [8.21, 9.412, 9.648], [0.037, 2.566, 6.63], [6.273, 6.116, 11.958], [3.437, 4.273, 8.049], [7.628, 8.285, 11.941], [1.665, 0.792, 5.662], [3.63, 9.018, 11.054], [6.137, 0.547, 10.137], [1.586, 2.216, 6.424], [7.442, 4.705, 10.089], [10.057, 7.822, 10.528], [2.336, 8.826, 7.16], [7.589, 0.389, 9.43], [4.234, 2.261, 9.531], [7.77, 0.373, 6.262], [4.191, 5.452, 5.79], [8.998, 5.746, 11.922], [1.474, 7.513, 7.637], [5.042, 2.14, 12.036], [8.383, 5.905, 6.084], [7.542, 0.557, 7.858], [5.347, 9.317, 7.61], [9.937, 8.491, 5.874], [5.214, 8.133, 8.725], [2.143, 9.734, 5.799], [0.236, 3.794, 11.997], [4.843, 8.382, 11.985], [3.894, 8.497, 9.555], [9.429, 0.964, 11.535], [5.153, 6.782, 7.81], [8.458, 3.424, 7.949], [2.452, 2.291, 12.492], [2.932, 2.97, 8.864], [3.729, 0.122, 11.074], [5.375, 6.476, 6.212], [8.109, 0.87, 17.25], [8.534, 5.994, 7.709], [2.132, 8.533, 11.437], [9.028, 3.075, 6.451], [8.93, 2.864, 14.794], [9.947, 4.919, 9.642], [8.937, 9.77, 5.963], [1.122, 6.091, 11.455], [9.098, 7.178, 5.337], [3.725, 9.862, 5.358], [1.899, 6.135, 6.857], [8.604, 1.392, 10.197], [8.52, 4.809, 8.819], [6.206, 7.656, 11.467], [2.922, 4.879, 6.618], [5.168, 9.394, 5.982], [10.449, 7.977, 7.328], [8.856, 8.778, 10.983], [0.84, 8.941, 5.095], [6.289, 7.739, 9.85], [0.442, 1.39, 11.268], [8.48, 1.446, 12.753], [1.313, 2.712, 11.463], [6.382, 10.398, 5.549], [2.355, 1.893, 7.81], [1.14, 7.498, 10.674], [1.898, 3.287, 10.06], [4.8, 1.283, 10.674], [8.192, 1.866, 5.754], [3.904, 2.58, 13.123], [2.261, 3.598, 5.826], [1.664, 7.227, 9.187], [8.988, 4.465, 5.599], [10.335, 5.145, 11.215], [7.523, 5.135, 11.681], [3.914, 2.479, 24.48], [2.325, 0.6, 19.011], [2.625, 4.232, 24.85], [7.854, 4.814, 17.473], [1.248, 4.231, 23.38], [0.126, 9.481, 23.084], [7.906, 5.974, 22.889], [7.9, 9.476, 22.889], [3.881, 4.244, 13.23], [3.91, 9.479, 24.481], [6.466, 4.254, 21.23], [5.379, 5.98, 23.082], [5.065, 7.729, 24.901], [3.888, 3.598, 20.286], [2.652, 9.479, 22.897], [5.5, 2.387, 20.686], [0.697, 2.603, 16.423], [0.085, 4.464, 19.316], [6.963, 6.139, 18.783], [7.87, 7.728, 24.842], [6.771, 0.724, 21.308], [9.605, 9.898, 11.826], [1.248, 7.732, 23.382], [2.475, 7.064, 16.623], [2.62, 0.729, 24.852], [5.447, 7.734, 18.947], [6.297, 3.658, 17.317], [3.916, 5.979, 24.478], [9.488, 0.191, 19.609], [6.499, 4.231, 23.375], [3.979, 9.161, 19.242], [10.311, 7.732, 24.905], [5.066, 4.23, 24.902], [2.622, 7.732, 24.853], [6.798, 9.732, 18.701], [1.453, 4.246, 21.152], [9.159, 9.479, 24.473], [2.656, 5.983, 22.896], [0.128, 2.482, 23.084], [5.375, 9.481, 23.085], [1.164, 0.647, 21.338], [9.161, 2.48, 24.474], [0.6, 9.373, 20.589], [2.426, 2.214, 20.656], [5.062, 0.73, 24.904], [4.945, 2.674, 16.283], [7.869, 0.732, 24.838], [10.309, 0.73, 24.902], [0.794, 6.951, 17.605], [1.233, 6.175, 19.404], [7.872, 4.233, 24.851], [6.701, 7.888, 20.87], [6.492, 0.731, 23.372], [7.903, 2.488, 22.89], [7.876, 9.68, 20.651], [0.131, 5.982, 23.089], [10.313, 4.229, 24.904], [4.072, 1.149, 20.968], [1.246, 0.731, 23.38], [9.16, 5.978, 24.476], [6.375, 1.692, 18.958], [1.63, 7.745, 21.308], [6.495, 7.731, 23.372], [4.274, 6.518, 19.886], [2.631, 5.982, 20.806], [9.055, 3.335, 18.208], [9.628, 5.856, 17.825], [2.654, 2.477, 22.898], [7.503, 5.864, 20.772], [5.376, 2.481, 23.084], [10.061, 1.5, 18.119], [5.698, 0.707, 16.801], [3.102, 2.958, 17.065], [1.401, 4.766, 17.427], [3.537, 4.982, 14.563], [6.542, 2.756, 14.767], [9.419, 8.402, 20.778], [10.259, 8.238, 16.38], [8.12, 0.894, 14.686], [3.636, 8.295, 15.636], [1.51, 8.806, 18.722], [3.111, 9.857, 17.006], [2.795, 9.766, 18.498], [7.461, 4.051, 12.936], [0.792, 2.571, 19.291], [7.672, 3.761, 14.45], [4.093, 1.952, 14.564], [2.16, 4.293, 15.095], [9.171, 5.018, 20.512], [5.106, 7.734, 17.003], [4.598, 4.644, 15.577], [0.288, 0.1, 16.836], [6.723, 0.617, 17.944], [1.811, 3.596, 16.533], [0.272, 9.54, 15.735], [1.549, 9.309, 14.964], [9.695, 10.032, 14.677], [7.78, 4.986, 15.333], [3.386, 6.436, 14.226]]}, "structure_after_r2SCAN": {"cell_angstrom": [10.5, 10.5, 30.0], "elements": "O O O O O O O O Si O Si O O O Si O Si O O Si O Si O O Si Si Si O O O Si O O O Si O Si O O O Si O O O O O O O O Si Si Si Si O Si O O O O Si O O Si O Si O Si O O O Si Si Hf O O Hf Hf O O O O Hf O O O O O Hf O Hf O O O O Hf O O Hf O Hf O Hf O O O O O O Hf O O O O Hf Hf Hf O Hf O O Hf O O O Hf O Hf O O O Hf Hf O O Hf O Hf O O O Hf O Hf O O O P O O O Po Po O O P O O P O O O O O O P P P O O O O", "tags": "001010101101101100101000000111100101010101101000101000101111001110101011212122221212212111121121211212122211222212112122112122122122112111121211111111111111111111111111111", "positions_angstrom": [[5.346, 7.885, 5.414], [6.791, 5.822, 5.815], [8.246, 9.501, 9.687], [0.037, 2.566, 6.63], [6.3, 6.202, 11.918], [3.437, 4.273, 8.049], [7.673, 8.344, 11.943], [1.665, 0.792, 5.662], [3.696, 9.118, 11.065], [6.206, 0.678, 10.178], [1.586, 2.216, 6.424], [7.457, 4.734, 10.082], [10.157, 8.031, 10.576], [2.336, 8.826, 7.16], [7.64, 0.477, 9.44], [4.256, 2.293, 9.505], [7.77, 0.373, 6.262], [4.191, 5.452, 5.79], [9.036, 5.92, 11.789], [1.474, 7.513, 7.637], [5.064, 2.33, 12.01], [8.383, 5.905, 6.084], [7.542, 0.557, 7.858], [5.347, 9.317, 7.61], [9.937, 8.491, 5.874], [5.214, 8.133, 8.725], [2.143, 9.734, 5.799], [0.234, 3.899, 11.971], [4.935, 8.521, 11.97], [3.926, 8.556, 9.573], [9.432, 1.121, 11.565], [5.153, 6.782, 7.81], [8.458, 3.424, 7.949], [2.506, 2.523, 12.548], [2.932, 2.97, 8.864], [3.795, 0.221, 11.105], [5.375, 6.476, 6.212], [8.34, 1.461, 17.106], [8.534, 5.994, 7.709], [2.209, 8.614, 11.452], [9.028, 3.075, 6.451], [9.141, 3.118, 14.709], [9.972, 4.944, 9.594], [8.937, 9.77, 5.963], [1.154, 6.171, 11.414], [9.098, 7.178, 5.337], [3.725, 9.862, 5.358], [1.899, 6.135, 6.857], [8.698, 1.479, 10.15], [8.52, 4.809, 8.819], [6.258, 7.745, 11.445], [2.922, 4.879, 6.618], [5.168, 9.394, 5.982], [10.449, 7.977, 7.328], [8.9, 8.906, 11.033], [0.84, 8.941, 5.095], [6.329, 7.797, 9.825], [0.481, 1.472, 11.385], [8.438, 1.692, 12.701], [1.34, 2.811, 11.506], [6.382, 10.398, 5.549], [2.355, 1.893, 7.81], [1.206, 7.602, 10.683], [1.904, 3.298, 10.059], [4.85, 1.398, 10.698], [8.192, 1.866, 5.754], [3.977, 2.901, 13.102], [2.261, 3.598, 5.826], [1.693, 7.284, 9.189], [8.988, 4.465, 5.599], [10.368, 5.234, 11.154], [7.572, 5.257, 11.641], [4.157, 3.166, 24.359], [2.467, 1.112, 18.916], [2.868, 4.919, 24.729], [8.09, 5.404, 17.399], [1.492, 4.918, 23.259], [0.369, 10.168, 22.962], [8.149, 6.661, 22.768], [8.144, 10.163, 22.768], [3.96, 4.574, 13.049], [4.154, 10.166, 24.359], [6.698, 4.922, 21.1], [5.622, 6.667, 22.961], [5.308, 8.416, 24.78], [4.149, 4.216, 20.088], [2.895, 10.166, 22.776], [5.749, 3.04, 20.562], [0.942, 3.156, 16.286], [0.336, 5.096, 19.228], [7.189, 6.766, 18.674], [8.113, 8.415, 24.72], [7.022, 1.392, 21.168], [9.516, 10.061, 11.926], [1.491, 8.419, 23.26], [2.71, 7.587, 16.451], [2.863, 1.416, 24.73], [5.712, 8.348, 18.844], [6.466, 4.332, 17.24], [4.159, 6.666, 24.357], [9.745, 0.857, 19.474], [6.743, 4.917, 23.254], [4.215, 9.768, 19.086], [10.554, 8.419, 24.784], [5.31, 4.916, 24.781], [2.865, 8.419, 24.732], [7.068, 10.33, 18.59], [1.696, 4.924, 21.016], [9.402, 10.166, 24.351], [2.899, 6.67, 22.775], [0.372, 3.168, 22.963], [5.618, 10.168, 22.964], [1.386, 1.352, 21.22], [9.404, 3.167, 24.352], [0.876, 10.074, 20.45], [2.685, 2.88, 20.556], [5.305, 1.417, 24.783], [5.148, 3.244, 16.273], [8.112, 1.419, 24.716], [10.552, 1.417, 24.78], [1.011, 7.539, 17.445], [1.492, 6.788, 19.24], [8.115, 4.919, 24.729], [6.952, 8.555, 20.727], [6.735, 1.418, 23.251], [8.146, 3.175, 22.768], [8.137, 10.335, 20.563], [0.375, 6.669, 22.968], [10.557, 4.915, 24.782], [4.313, 1.796, 20.833], [1.489, 1.418, 23.258], [9.404, 6.665, 24.354], [6.588, 2.299, 18.796], [1.881, 8.427, 21.159], [6.738, 8.418, 23.25], [4.513, 7.176, 19.78], [2.849, 6.683, 20.692], [9.294, 3.942, 18.094], [9.816, 6.516, 17.716], [2.897, 3.164, 22.777], [7.742, 6.521, 20.673], [5.62, 3.168, 22.963], [10.333, 2.125, 17.998], [5.927, 1.223, 16.69], [3.307, 3.63, 17.012], [1.506, 5.371, 17.234], [3.749, 5.436, 14.347], [6.771, 3.114, 14.851], [9.703, 9.094, 20.676], [10.512, 8.83, 16.189], [8.235, 1.229, 14.679], [3.869, 8.856, 15.548], [1.743, 9.34, 18.548], [3.342, 10.432, 16.861], [3.003, 10.318, 18.354], [7.61, 4.255, 12.933], [1.069, 3.211, 19.143], [7.91, 4.066, 14.446], [4.262, 2.422, 14.579], [2.374, 4.825, 14.964], [9.387, 5.646, 20.375], [5.358, 8.358, 16.864], [4.857, 5.091, 15.314], [0.542, 0.666, 16.744], [6.958, 1.194, 17.828], [2.012, 4.192, 16.41], [0.55, 10.153, 15.607], [1.816, 9.93, 14.825], [9.985, 10.709, 14.563], [8.113, 5.335, 15.232], [3.636, 6.88, 14.007]]}, "run_times": ["melt and quench of 2 cells with the learned potential PET-MAD, 64 runs (171 atoms): 2,550 to 6,141 s each on 4 vCPUs (AMD EPYC, Intel Xeon).", "r²SCAN relaxation, 126 runs (171 atoms): 370 to 3,231 s each on 16 vCPUs (AMD EPYC, Intel Xeon).", "HSE06 single point, 4 runs (171 atoms): 713 to 1,000 s each on 16 vCPUs (AMD EPYC)."]}